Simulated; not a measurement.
{"series": "H in the O vacancy + H on a nearby anion → the vacancy + H₂, in a cell of charge +2, at the vacancy that O193 leaves in a stack of amorphous HfO₂ on amorphous InGa₃Zn₂O₈, and in stacks made from the same glass, by the channel's share of In among In and Ga", "what_changes": "the channel's share of In among In and Ga, and with it the glass's own bonds and built-in field, as it rearranged when its cations were replaced. So a change between members is partly an accident of this small cell, and needn't have the sign of the mean over a film", "about": "These values are gathered from the members' own records, and the series may have further members that aren't given here. A pair of members is compared in the methods that have both. The methods disagree on it if two put it in opposite orders, each by more than any stated margin, and it's otherwise too close to tell if one is within that margin. Signs are counted likewise. A percentage is null where the mean size is within the margin. Agreement between methods doesn't show that they're right.", "quantities": [{"quantity": "the barrier from the start, in eV", "methods_and_checks": ["Plane-wave PAW DFT, with waves that fade out about a cutoff of 510 eV and end at 561, the one k-point (¼, ¼, ¼) and 0.01 eV of Gaussian smearing. A learned potential proposed each route, and r²SCAN and HSE06 each relaxed its ends and its elastic band, unless a member's note says otherwise. The other hybrids are single points on HSE06's path, and the other functionals on r²SCAN's. Each member has its own lowest route, so the partner atoms can differ, as well as what the series changes. A route has a start and an end. Each is this route's own local minimum, with the reactants or the products side by side, and their lowest form can lie well under it. Against 10 measured activation energies of H₂'s reaction with dangling bonds and of the H's loss, with zero-point terms, HSE06 was 0.35 eV off on average (16% of their size). That missed our marks, but beat predicting no change between like cases. The others' mean misses were: HISS 0.36 eV (17%), r²SCAN 0.39 eV (18%). At the Si and Ge of a channel, its barriers counted from H₂ in the gas were on average 0.33 eV too low (21%), and its energies to free an H atom 0.48 eV too high (18%). Some of the measured barriers count from H₂ dissolved in the oxide, which could move that first error by 0.1 eV (6%) either way. Those are all in Si, SiGe, SiC or SiO₂, and no other material's, passivant's or step's energy was checked."], "members": [{"member": "25%: a vacancy of O, with amorphous InGa₃Zn₂O₈", "HSE06": 0.84, "HISS": 0.9, "r²SCAN": 0.71}, {"member": "50%: a vacancy of O, with amorphous InGaZnO₄", "note": "In r²SCAN another route's start, with the reactants placed otherwise, lies 0.82 eV under this one's, so the barrier from there is that much higher.", "HSE06": 0.55, "HISS": 0.62, "r²SCAN": 0.46}, {"member": "75%: a vacancy of O, with amorphous In₃GaZn₂O₈", "HSE06": 0.51, "HISS": 0.42, "r²SCAN": 0.47}], "agreement": {"margin": 0.05, "all methods": {"on_each_member's_sign": {"agree": 3, "disagree": 0}, "on_each_pair's_order": {"agree": 2, "disagree": 0, "too_close_to_tell": 1}}, "HISS against HSE06": {"on_each_member's_sign": {"agree": 3, "disagree": 0}, "on_each_pair's_order": {"agree": 2, "disagree": 0, "too_close_to_tell": 1}, "mean_difference": 0.0133, "mean_absolute_difference_as_percent_of_the_mean_size": 11.6, "mean_absolute_difference_in_changes_between_members_as_percent_of_their_mean_size": 48.5}, "r²SCAN against HSE06": {"on_each_member's_sign": {"agree": 3, "disagree": 0}, "on_each_pair's_order": {"agree": 2, "disagree": 0, "too_close_to_tell": 1}, "mean_difference": -0.0867, "mean_absolute_difference_as_percent_of_the_mean_size": 13.7, "mean_absolute_difference_in_changes_between_members_as_percent_of_their_mean_size": 27.3}}}, {"quantity": "the reverse barrier, in eV", "methods_and_checks": ["Plane-wave PAW DFT, with waves that fade out about a cutoff of 510 eV and end at 561, the one k-point (¼, ¼, ¼) and 0.01 eV of Gaussian smearing. A learned potential proposed each route, and r²SCAN and HSE06 each relaxed its ends and its elastic band, unless a member's note says otherwise. The other hybrids are single points on HSE06's path, and the other functionals on r²SCAN's. Each member has its own lowest route, so the partner atoms can differ, as well as what the series changes. A route has a start and an end. Each is this route's own local minimum, with the reactants or the products side by side, and their lowest form can lie well under it. Against 10 measured activation energies of H₂'s reaction with dangling bonds and of the H's loss, with zero-point terms, HSE06 was 0.35 eV off on average (16% of their size). That missed our marks, but beat predicting no change between like cases. The others' mean misses were: HISS 0.36 eV (17%), r²SCAN 0.39 eV (18%). At the Si and Ge of a channel, its barriers counted from H₂ in the gas were on average 0.33 eV too low (21%), and its energies to free an H atom 0.48 eV too high (18%). Some of the measured barriers count from H₂ dissolved in the oxide, which could move that first error by 0.1 eV (6%) either way. Those are all in Si, SiGe, SiC or SiO₂, and no other material's, passivant's or step's energy was checked."], "members": [{"member": "25%: a vacancy of O, with amorphous InGa₃Zn₂O₈", "HSE06": 0.61, "HISS": 0.69, "r²SCAN": 0.54}, {"member": "50%: a vacancy of O, with amorphous InGaZnO₄", "note": "In r²SCAN another route's start, with the reactants placed otherwise, lies 0.82 eV under this one's, so the barrier from there is that much higher.", "HSE06": 0.44, "HISS": 0.52, "r²SCAN": 0.44}, {"member": "75%: a vacancy of O, with amorphous In₃GaZn₂O₈", "HSE06": 0.26, "HISS": 0.26, "r²SCAN": 0.25}], "agreement": {"margin": 0.05, "all methods": {"on_each_member's_sign": {"agree": 3, "disagree": 0}, "on_each_pair's_order": {"agree": 3, "disagree": 0}}, "HISS against HSE06": {"on_each_member's_sign": {"agree": 3, "disagree": 0}, "on_each_pair's_order": {"agree": 3, "disagree": 0}, "mean_difference": 0.0533, "mean_absolute_difference_as_percent_of_the_mean_size": 12.2, "mean_absolute_difference_in_changes_between_members_as_percent_of_their_mean_size": 22.9}, "r²SCAN against HSE06": {"on_each_member's_sign": {"agree": 3, "disagree": 0}, "on_each_pair's_order": {"agree": 3, "disagree": 0}, "mean_difference": -0.0267, "mean_absolute_difference_as_percent_of_the_mean_size": 6.1, "mean_absolute_difference_in_changes_between_members_as_percent_of_their_mean_size": 20.0}}}, {"quantity": "the reaction energy, in eV", "methods_and_checks": ["Plane-wave PAW DFT, with waves that fade out about a cutoff of 510 eV and end at 561, the one k-point (¼, ¼, ¼) and 0.01 eV of Gaussian smearing. A learned potential proposed each route, and r²SCAN and HSE06 each relaxed its ends and its elastic band, unless a member's note says otherwise. The other hybrids are single points on HSE06's path, and the other functionals on r²SCAN's. Each member has its own lowest route, so the partner atoms can differ, as well as what the series changes. A route has a start and an end. Each is this route's own local minimum, with the reactants or the products side by side, and their lowest form can lie well under it. Against 10 measured activation energies of H₂'s reaction with dangling bonds and of the H's loss, with zero-point terms, HSE06 was 0.35 eV off on average (16% of their size). That missed our marks, but beat predicting no change between like cases. The others' mean misses were: HISS 0.36 eV (17%), r²SCAN 0.39 eV (18%). At the Si and Ge of a channel, its barriers counted from H₂ in the gas were on average 0.33 eV too low (21%), and its energies to free an H atom 0.48 eV too high (18%). Some of the measured barriers count from H₂ dissolved in the oxide, which could move that first error by 0.1 eV (6%) either way. Those are all in Si, SiGe, SiC or SiO₂, and no other material's, passivant's or step's energy was checked."], "members": [{"member": "25%: a vacancy of O, with amorphous InGa₃Zn₂O₈", "HSE06": 0.23, "HISS": 0.21, "r²SCAN": 0.17}, {"member": "50%: a vacancy of O, with amorphous InGaZnO₄", "note": "In r²SCAN another route's start, with the reactants placed otherwise, lies 0.82 eV under this one's, so the barrier from there is that much higher.", "HSE06": 0.11, "HISS": 0.1, "r²SCAN": 0.02}, {"member": "75%: a vacancy of O, with amorphous In₃GaZn₂O₈", "HSE06": 0.26, "HISS": 0.17, "r²SCAN": 0.22}], "agreement": {"margin": 0.05, "all methods": {"on_each_member's_sign": {"agree": 2, "disagree": 0, "too_close_to_tell": 1}, "on_each_pair's_order": {"agree": 2, "disagree": 0, "too_close_to_tell": 1}}, "HISS against HSE06": {"on_each_member's_sign": {"agree": 3, "disagree": 0}, "on_each_pair's_order": {"agree": 2, "disagree": 0, "too_close_to_tell": 1}, "mean_difference": -0.04, "mean_absolute_difference_as_percent_of_the_mean_size": 20.0, "mean_absolute_difference_in_changes_between_members_as_percent_of_their_mean_size": 53.3}, "r²SCAN against HSE06": {"on_each_member's_sign": {"agree": 2, "disagree": 0, "too_close_to_tell": 1}, "on_each_pair's_order": {"agree": 2, "disagree": 0, "too_close_to_tell": 1}, "mean_difference": -0.0633, "mean_absolute_difference_as_percent_of_the_mean_size": 31.7, "mean_absolute_difference_in_changes_between_members_as_percent_of_their_mean_size": 33.3}}}]}